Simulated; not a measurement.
{"series": "the O 1s line of O that is bonded to two Al and one H at an interface, from that of the amorphous Al₂O₃ there, by the stack", "what_changes": "the stack, and the atom's own place and strain", "about": "These values are gathered from the members' own records, and the series may have further members that aren't given here. A pair of members is compared in the methods that have both. The methods disagree on it if two put it in opposite orders, each by more than any stated margin, and it's otherwise too close to tell if one is within that margin. Signs are counted likewise. A percentage is null where the mean size is within the margin. Agreement between methods doesn't show that they're right.", "quantities": [{"quantity": "its shift, in eV", "methods_and_checks": [{"for": ["O115 in a stack of amorphous Al₂O₃ on monolayer WSe₂, 1.3 Å into the amorphous Al₂O₃ from interface 1"], "about": "XPS binding energies by ΔSCF in VASP 6.6.1, with plane waves to 420 eV and PAW potentials, in the screened hybrid HSE06, the meta-GGA r²SCAN and the GGA PBEsol, each self-consistent. A binding energy is the total energy with one core electron taken from one atom, less the ground state's, with the atoms held. The valence electrons relax about the hole. The hole is spherical and has no spin, and the other core electrons are frozen, so there are no multiplets, spin–orbit splittings, satellites or widths. The structures were relaxed beforehand in our DFT code's HSE06 with D3(BJ). The runs have the one k-point (¼, ¼, ¼). The electron leaves the cell, and the hole's periodic images are removed by this study's own solution of Komsa and Pasquarello's model, with the layers' calculated optical permittivities. That leaves a lone hole at its nearest interface, with the thick layer on each side going on for ever, and with any layer of under 8.5 Å between them as it is. No layer has free carriers. That model has 0.9 Å of vacuum on each side of the monolayer, which best fitted the calculated potential about holes in such stacks. Each binding energy is calculated as a difference from the same line in a gas, and put on an absolute scale by the measured O 1s at 539.9 eV in H₂O (as given in Huang, J. Chem. Theory Comput., 20, 7990, 2024). A shift uses no measured value. The valence edge of monolayer WSe₂ is the lone sheet's, at the layer's middle in the clean stack, in each functional's own bands, and a crystal's includes spin–orbit coupling. Its distance from this cell's last filled level is our DFT code's, with r²SCAN's for PBEsol. A measurement from the Fermi level is higher by that level's height over the edge. Against measurements, this study's HSE06 values (r²SCAN's at metals) were off on average by 0.32 eV (28.4%) in 55 shifts of atoms at interfaces or defects (with the right sign in 50 of the 51 of 0.3 eV or more), 0.33 eV (12.1%) in 16 shifts between layers (with the right sign in 16 of the 16 of 0.3 eV or more) and 0.42 eV (42% of a typical shift of 1 eV) in 38 lines counted from another element's or from a metal's Fermi level. Our marks are 25% with nine right signs in ten for each of the first two groups, and 0.5 eV for the third. By those, the first misses. Without GeO₂'s values, whose miss led us to change Ge's PAW file, the first group was 0.29 eV (26.6%) off, and the first misses. 49 more measured values have no calculated one. A measured peak's assignment to a bonding is itself often inferred, and some were measured on another shell, as Ga's and Ge's 3d. Of the shifts in the first two groups, O's 12 were 0.50 eV (32.1%) off. As a test of the frozen core, HSE06's shifts between gas molecules were set against all-electron ΔSCF in PySCF: O 1s was, on average over 15 shifts, 0.02 eV (1%) off. Each value is one atom's, in one small model, and atoms of one bonding differ by a few tenths of an eV in a glass. The core is frozen but for the hole."}, {"for": ["O164 in a stack of amorphous Al₂O₃ on monolayer MoS₂, 2.1 Å into the amorphous Al₂O₃ from interface 2", "O199 in a stack of amorphous Al₂O₃ on monolayer MoS₂, 1.7 Å into the amorphous Al₂O₃ from interface 1"], "about": "XPS binding energies by ΔSCF in VASP 6.6.1, with plane waves to 420 eV and PAW potentials, in the screened hybrid HSE06, the meta-GGA r²SCAN and the GGA PBEsol, each self-consistent. A binding energy is the total energy with one core electron taken from one atom, less the ground state's, with the atoms held. The valence electrons relax about the hole. The hole is spherical and has no spin, and the other core electrons are frozen, so there are no multiplets, spin–orbit splittings, satellites or widths. The structures were relaxed beforehand in our DFT code's HSE06 with D3(BJ). The runs have the one k-point (¼, ¼, ¼). The electron leaves the cell, and the hole's periodic images are removed by this study's own solution of Komsa and Pasquarello's model, with the layers' calculated optical permittivities. That leaves a lone hole at its nearest interface, with the thick layer on each side going on for ever, and with any layer of under 8.5 Å between them as it is. No layer has free carriers. That model has 0.9 Å of vacuum on each side of the monolayer, which best fitted the calculated potential about holes in such stacks. Each binding energy is calculated as a difference from the same line in a gas, and put on an absolute scale by the measured O 1s at 539.9 eV in H₂O (as given in Huang, J. Chem. Theory Comput., 20, 7990, 2024). A shift uses no measured value. The valence edge of monolayer MoS₂ is the lone sheet's, at the layer's middle in the clean stack, in each functional's own bands, and a crystal's includes spin–orbit coupling. Its distance from this cell's last filled level is our DFT code's, with r²SCAN's for PBEsol. A measurement from the Fermi level is higher by that level's height over the edge. Against measurements, this study's HSE06 values (r²SCAN's at metals) were off on average by 0.32 eV (28.4%) in 55 shifts of atoms at interfaces or defects (with the right sign in 50 of the 51 of 0.3 eV or more), 0.33 eV (12.1%) in 16 shifts between layers (with the right sign in 16 of the 16 of 0.3 eV or more) and 0.42 eV (42% of a typical shift of 1 eV) in 38 lines counted from another element's or from a metal's Fermi level. Our marks are 25% with nine right signs in ten for each of the first two groups, and 0.5 eV for the third. By those, the first misses. Without GeO₂'s values, whose miss led us to change Ge's PAW file, the first group was 0.29 eV (26.6%) off, and the first misses. 49 more measured values have no calculated one. A measured peak's assignment to a bonding is itself often inferred, and some were measured on another shell, as Ga's and Ge's 3d. Of the shifts in the first two groups, O's 12 were 0.50 eV (32.1%) off. As a test of the frozen core, HSE06's shifts between gas molecules were set against all-electron ΔSCF in PySCF: O 1s was, on average over 15 shifts, 0.02 eV (1%) off. Each value is one atom's, in one small model, and atoms of one bonding differ by a few tenths of an eV in a glass. The core is frozen but for the hole."}], "members": [{"member": "O115 in a stack of amorphous Al₂O₃ on monolayer WSe₂, 1.3 Å into the amorphous Al₂O₃ from interface 1", "HSE06": 1.44, "r²SCAN": 1.41, "PBEsol": 1.31}, {"member": "O164 in a stack of amorphous Al₂O₃ on monolayer MoS₂, 2.1 Å into the amorphous Al₂O₃ from interface 2", "note": "The disorder of so small a cell leaves a built-in field of about 0.4 V/nm in the film, in HSE06, which shifts its levels with depth.", "HSE06": 1.01, "r²SCAN": 1.0, "PBEsol": 0.92}, {"member": "O199 in a stack of amorphous Al₂O₃ on monolayer MoS₂, 1.7 Å into the amorphous Al₂O₃ from interface 1", "note": "The disorder of so small a cell leaves a built-in field of about 0.4 V/nm in the film, in HSE06, which shifts its levels with depth.", "HSE06": 1.87, "r²SCAN": 1.84, "PBEsol": 1.73}], "agreement": {"margin": 0.1, "all methods": {"on_each_member's_sign": {"agree": 3, "disagree": 0}, "on_each_pair's_order": {"agree": 3, "disagree": 0}}, "r²SCAN against HSE06": {"on_each_member's_sign": {"agree": 3, "disagree": 0}, "on_each_pair's_order": {"agree": 3, "disagree": 0}, "mean_difference": -0.0233, "mean_absolute_difference_as_percent_of_the_mean_size": 1.6, "mean_absolute_difference_in_changes_between_members_as_percent_of_their_mean_size": 2.3}, "PBEsol against HSE06": {"on_each_member's_sign": {"agree": 3, "disagree": 0}, "on_each_pair's_order": {"agree": 3, "disagree": 0}, "mean_difference": -0.12, "mean_absolute_difference_as_percent_of_the_mean_size": 8.3, "mean_absolute_difference_in_changes_between_members_as_percent_of_their_mean_size": 5.8}}}]}